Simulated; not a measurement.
{"title": "Infrared bands before and after a step. Later ligand exchange, on amorphous SiO₂ with 4.1 OH per nm²: first Hf(NEtMe)₄ binds at O–H and loses NEtMe as HNEtMe; and in this step the grafted group loses NEtMe as HNEtMe to another O–H", "sort": "later ligand exchange", "process": "Steps of this sort occur in a precursor's half-cycle of atomic layer deposition. These molecules and this surface are one of many combinations that were calculated for comparison, and need not be a working process.", "equation": "O–H* + O–Hf(NEtMe)₃* → (O)₂Hf(NEtMe)₂* + HNEtMe", "notation": "A star marks what is bound to the surface. The atoms before a grafted atom count the surface's hydrogens that its ligands have taken, and it may be bonded to more. NEtMe is ethylmethylamido.", "surface": "amorphous SiO₂ with 4.1 OH per nm², carrying the product of O–H* + Hf(NEtMe)₄ → O–Hf(NEtMe)₃* + HNEtMe. Its Hf atom is bonded to one O of the face's own", "molecules": ["Hf(NEtMe)₄, tetrakis(ethylmethylamido)hafnium (TEMAH)", "HNEtMe, ethylmethylamine"], "series": [{"series": "on several surfaces: first Hf(NEtMe)₄ binds at X–H and loses NEtMe as HNEtMe; and in this step the grafted group loses NEtMe as HNEtMe to another X–H", "what_changes": "the surface", "here": "amorphous SiO₂ with 4.1 OH per nm²"}, {"series": "on amorphous SiO₂ with 4.1 OH per nm²: first M(NEtMe)₄ binds at O–H and loses NEtMe as HNEtMe; and in this step the grafted group loses NEtMe as HNEtMe to another O–H", "what_changes": "the central atom M", "here": "Hf"}, {"series": "on amorphous SiO₂ with 4.1 OH per nm²: first HfL₄ binds at O–H and loses L as HL; and in this step the grafted group loses L as HL to another O–H", "what_changes": "the ligand L", "here": "NEtMe"}, {"series": "on amorphous SiO₂ with 4.1 OH per nm²: Hf(NEtMe)₄ loses one NEtMe after another, the first as it arrives from the gas", "what_changes": "the number of ligands already lost", "here": 1}], "method": {"structures": "The slab was cut from a glass that the learned potential PET-MAD-S 1.6 quenched from the melt, and that r²SCAN+rVV10 relaxed to zero stress. Its lower part is held, and the cut bonds there are capped with H or OH. That potential chose which silanols to condense, and annealed the top, and r²SCAN+rVV10 then chose among several forms. This is one patch of 1.5 nm² of one glass, whose sites differ from each other and from other patches'. It has strained small rings, and hollows about 5 Å deep. The first exchange was kept to silanols with another Si's within 3.2 Å, so that a second is in reach. A learned potential (or in a few steps a rule) proposed the step's product, and r²SCAN+rVV10 in our DFT code relaxed it and the surface before the step. Lower forms may exist. The periodic cell is 12.05 by 12.04 Å at 91°, with about 10 Å of vacuum along z. For this record each method relaxed all but the 34 held atoms again, in that same cell, by our quasi-Newton optimiser on VASP's forces, to 0.015 eV/Å unless a doubt says otherwise.", "dft": "Plane-wave PAW DFT in VASP 6.6.1, with a cutoff of 520 eV, the Γ point alone, Gaussian smearing of 0.01 eV, a dipole correction, and no spin unless a note says so. A value is r²SCAN+rVV10's unless it names another method.", "vibrations": "Each method's force constants are from central differences of its forces, at ±0.03 Å, or ±0.015 Å for an H on C, N, O, F or another H. Only the atoms whose positions are listed move: the added and the reacting groups, some other groups whose bond to H the step stretches, shortens or turns, and some of the atoms that hold them. The others are held in place, and atoms that a translation of the slab relates share their constants.", "bands": "A band gathers nearby modes with one assignment, and gives their summed intensity and their mean wavenumber, weighted by the intensities of r²SCAN+rVV10's modes. Another method's modes, and those with every moving H replaced by D, are matched by overlap, and left out where that is poor. Modes under 300 cm⁻¹ aren't given, nor the slab's own, nor most that are dark because like groups move out of phase. A band's coupling is the kinetic energy that the held neighbours would have as free masses, as a share of its own. It's stated from 4%, where the band is less sure, and the band is left out from 8%, or from 30% for a ligand's own motion. Some that are given still lie among the slab's own phonons, and would mix with them.", "assignments": "Our code makes the assignments, by each bond's share of the potential energy and the bends' kinetic energies. Shares are rough for bends, and for bonds in a ring or a bridge, so a name with a share under half is unsure too. “On” lists a group's bonded neighbours, and a dash says nothing of a bond's order. Symmetric and antisymmetric compare a bridge's bonds to like atoms, and otherwise the like bonds of the atom that is named first. A skeletal bend changes the directions of the named atom's bonds to heavy atoms. Its share is scaled down above 1100 cm⁻¹, where such motion is mostly recoil. A group is called hydrogen-bonded if its H points towards a C, N, O or F within 2.2 Å, and weakly so within 2.6 Å. Those limits are 2.3 and 2.9 Å for a heavier chalcogen or halogen, and 1.8 and 2.05 Å for a hydride. A force constant is the Cartesian one between the bond's two atoms, along the bond, and not a valence one.", "intensities": "An intensity is the usual double-harmonic one, per mole of cells, for only the named directions of the field. The normal one is from the slope of the whole cell's dipole, so it includes the slab's screening, and is that for a field in the vacuum. That slope is found from the forces in fields of ±0.1 V/Å in PBEsol, and otherwise from the displacements. The in-plane one sums both directions, from PBEsol's Born charges by perturbation theory, with no dipole correction. These are rough on so few k-points, and what their sum misses zero by is taken off the slab's own heavy atoms. ", "anharmonicity": "“With anharmonicity” is an estimate for stretches of H, which takes each bond as a Morse oscillator whose exponent is from DFT's forces at ±0.06 Å, with one exponent for all of a carbon's H. It's rough for hydrogen-bonded groups."}, "known_errors": ["Against 27 measured bands of groups on oxides and nitrides, mostly as powders or films, r²SCAN+rVV10's wavenumbers (with anharmonicity for stretches of H, and otherwise harmonic) are a median 1.5% off, or 27 cm⁻¹, with 11 too high. 25 are within 6%, and the worst is 9% off. Of 24 differences of 20 cm⁻¹ or more between like bands, 19 have the right sign, and their median error is 60%. 2 more measured bands couldn't be matched with a calculated one. 1 hadn't finished, and couldn't turn the verdict. That missed our marks, which were a median of 2.5%, nine in ten within 6%, four signs in five, and differences to 50%.", "Intensities weren't checked on surfaces. In 21 measured bands of 8 small gases, r²SCAN+rVV10's are a median 18% off, and lie between 0.7 and 1.6 times the measured ones, which are themselves unsure by 10 to 20%.", "The former's intensities of over 10 km/mol changed by a median of under 1% (at most 87%).", "The former's intensities of over 10 km/mol changed by a median 3% (at most 25%).", "Wavenumbers are unscaled, and are for this one structure at rest, with its periodic images moving in phase. Overtones, Fermi resonances, line widths, temperature, other conformers and sites, and coupling to groups that are held are all left out."], "before_the_step": {"moving_atoms": "HfSi₃C₉H₂₆N₃O₃", "modes_given": "88 of 135", "bands": [{"assignment": "O–H stretch of weakly hydrogen-bonded OH on Si", "at": "O90", "modes": 1, "harmonic_per_cm": {"r²SCAN+rVV10": 3735, "rev-vdW-DF2": 3595, "PBEsol": 3605}, "with_anharmonicity_per_cm": 3541, "harmonic_with_D_per_cm": 2719, "bond_Å": {"r²SCAN+rVV10": 0.966, "rev-vdW-DF2": 0.978, "PBEsol": 0.978}, "force_constant_eV_per_Å2": 47.7, "hydrogen_bond": "2.37 Å from H to O"}, {"assignment": "antisymmetric C–H stretch of CH₃ on C", "at": "C102 C114 C126", "modes": 5, "harmonic_per_cm": {"r²SCAN+rVV10": 3100, "rev-vdW-DF2": 3014, "PBEsol": 3033}, "range_per_cm": [3085, 3112], "with_anharmonicity_per_cm": 2972, "harmonic_with_D_per_cm": 2295, "normal_intensity_km_per_mol": {"r²SCAN+rVV10": 28, "rev-vdW-DF2": 32, "PBEsol": 20}, "in_plane_intensity_km_per_mol": {"PBEsol": 70}, "bond_Å": {"r²SCAN+rVV10": 1.093, "rev-vdW-DF2": 1.102, "PBEsol": 1.103}, "force_constant_eV_per_Å2": 29.9}, {"assignment": "O–H stretch of hydrogen-bonded OH on Si", "at": "O92", "modes": 1, "harmonic_per_cm": {"r²SCAN+rVV10": 3093, "rev-vdW-DF2": 2977, "PBEsol": 2784}, "with_anharmonicity_per_cm": 2780, "harmonic_with_D_per_cm": 2265, "bond_Å": {"r²SCAN+rVV10": 0.994, "rev-vdW-DF2": 1.006, "PBEsol": 1.019}, "force_constant_eV_per_Å2": 34.4, "hydrogen_bond": "1.80 Å from H to N"}, {"assignment": "antisymmetric C–H stretch of CH₃ on N", "at": "C105 C117 C129", "modes": 3, "harmonic_per_cm": {"r²SCAN+rVV10": 3086, "rev-vdW-DF2": 3007, "PBEsol": 3006}, "range_per_cm": [3068, 3102], "by_field_per_cm": {"normal": 3092, "in_plane": 3086}, "with_anharmonicity_per_cm": 2954, "harmonic_with_D_per_cm": 2284, "normal_intensity_km_per_mol": {"r²SCAN+rVV10": 5.1, "rev-vdW-DF2": 160, "PBEsol": 6.1}, "in_plane_intensity_km_per_mol": {"PBEsol": 12}, "bond_Å": {"r²SCAN+rVV10": 1.093, "rev-vdW-DF2": 1.102, "PBEsol": 1.104}, "force_constant_eV_per_Å2": 29.8}, {"assignment": "C–H stretch of CH₃ on C", "at": "C114", "modes": 1, "harmonic_per_cm": {"r²SCAN+rVV10": 3078, "rev-vdW-DF2": 2996, "PBEsol": 3006}, "with_anharmonicity_per_cm": 2951, "harmonic_with_D_per_cm": 2272, "normal_intensity_km_per_mol": {"r²SCAN+rVV10": 0.1, "rev-vdW-DF2": 4.2, "PBEsol": 0.2}, "in_plane_intensity_km_per_mol": {"PBEsol": 1.6}, "bond_Å": {"r²SCAN+rVV10": 1.094, "rev-vdW-DF2": 1.102, "PBEsol": 1.104}, "force_constant_eV_per_Å2": 29.7}, {"assignment": "symmetric C–H stretch of CH₃ on C", "at": "C102 C114 C126", "modes": 3, "harmonic_per_cm": {"r²SCAN+rVV10": 3004, "rev-vdW-DF2": 2928, "PBEsol": 2935}, "range_per_cm": [2986, 3020], "by_field_per_cm": {"normal": 3017, "in_plane": 3000}, "with_anharmonicity_per_cm": 2876, "harmonic_with_D_per_cm": 2162, "normal_intensity_km_per_mol": {"r²SCAN+rVV10": 20, "rev-vdW-DF2": 22, "PBEsol": 17}, "in_plane_intensity_km_per_mol": {"PBEsol": 150}, "bond_Å": {"r²SCAN+rVV10": 1.095, "rev-vdW-DF2": 1.103, "PBEsol": 1.105}, "force_constant_eV_per_Å2": 29.4}, {"assignment": "antisymmetric C–H stretch of CH₃ on N", "at": "C105 C117 C129", "modes": 3, "harmonic_per_cm": {"r²SCAN+rVV10": 3004, "rev-vdW-DF2": 2919, "PBEsol": 2933}, "range_per_cm": [2998, 3011], "with_anharmonicity_per_cm": 2870, "harmonic_with_D_per_cm": 2225, "normal_intensity_km_per_mol": {"r²SCAN+rVV10": 3.8, "rev-vdW-DF2": 2.0, "PBEsol": 10}, "in_plane_intensity_km_per_mol": {"PBEsol": 140}, "bond_Å": {"r²SCAN+rVV10": 1.1, "rev-vdW-DF2": 1.109, "PBEsol": 1.11}, "force_constant_eV_per_Å2": 27.9}, {"assignment": "C–H stretch of CH₂ on C and N", "at": "C103", "modes": 1, "harmonic_per_cm": {"r²SCAN+rVV10": 3003, "rev-vdW-DF2": 2921, "PBEsol": 2911}, "with_anharmonicity_per_cm": 2865, "harmonic_with_D_per_cm": 2222, "normal_intensity_km_per_mol": {"r²SCAN+rVV10": 6.7, "rev-vdW-DF2": 7.3, "PBEsol": 2.7}, "in_plane_intensity_km_per_mol": {"PBEsol": 0.4}, "bond_Å": {"r²SCAN+rVV10": 1.099, "rev-vdW-DF2": 1.108, "PBEsol": 1.112}, "force_constant_eV_per_Å2": 28.1}, {"assignment": "antisymmetric C–H stretch of CH₂ on C and N", "at": "C115 C127", "modes": 2, "harmonic_per_cm": {"r²SCAN+rVV10": 2965, "rev-vdW-DF2": 2878, "PBEsol": 2900}, "range_per_cm": [2964, 2968], "with_anharmonicity_per_cm": 2828, "harmonic_with_D_per_cm": 2199, "normal_intensity_km_per_mol": {"r²SCAN+rVV10": 8.4, "rev-vdW-DF2": 5.7, "PBEsol": 9.3}, "in_plane_intensity_km_per_mol": {"PBEsol": 31}, "bond_Å": {"r²SCAN+rVV10": 1.102, "rev-vdW-DF2": 1.111, "PBEsol": 1.112}, "force_constant_eV_per_Å2": 27.3}, {"assignment": "symmetric C–H stretch of CH₃ on N", "at": "C105 C117 C129", "modes": 3, "harmonic_per_cm": {"r²SCAN+rVV10": 2951, "rev-vdW-DF2": 2870, "PBEsol": 2879}, "range_per_cm": [2942, 2955], "with_anharmonicity_per_cm": 2817, "harmonic_with_D_per_cm": 2122, "normal_intensity_km_per_mol": {"r²SCAN+rVV10": 73, "rev-vdW-DF2": 80, "PBEsol": 10}, "in_plane_intensity_km_per_mol": {"PBEsol": 210}, "bond_Å": {"r²SCAN+rVV10": 1.1, "rev-vdW-DF2": 1.109, "PBEsol": 1.111}, "force_constant_eV_per_Å2": 27.8}, {"assignment": "symmetric C–H stretch of CH₂ on C and N", "at": "C115 C127", "mixed_with": "symmetric C–H stretch of CH₃ on N (18%)", "modes": 2, "harmonic_per_cm": {"r²SCAN+rVV10": 2938, "rev-vdW-DF2": 2856, "PBEsol": 2866}, "with_anharmonicity_per_cm": 2800, "harmonic_with_D_per_cm": 2136, "normal_intensity_km_per_mol": {"r²SCAN+rVV10": 74, "rev-vdW-DF2": 62, "PBEsol": 15}, "in_plane_intensity_km_per_mol": {"PBEsol": 140}, "bond_Å": {"r²SCAN+rVV10": 1.103, "rev-vdW-DF2": 1.112, "PBEsol": 1.113}, "force_constant_eV_per_Å2": 27.1}, {"assignment": "C–H stretch of CH₂ on C and N", "at": "C103", "modes": 1, "harmonic_per_cm": {"r²SCAN+rVV10": 2937, "rev-vdW-DF2": 2854, "PBEsol": 2861}, "with_anharmonicity_per_cm": 2799, "harmonic_with_D_per_cm": 2141, "normal_intensity_km_per_mol": {"r²SCAN+rVV10": 3.1, "rev-vdW-DF2": 22, "PBEsol": 4.0}, "in_plane_intensity_km_per_mol": {"PBEsol": 65}, "bond_Å": {"r²SCAN+rVV10": 1.103, "rev-vdW-DF2": 1.112, "PBEsol": 1.114}, "force_constant_eV_per_Å2": 27.0}, {"assignment": "scissor of CH₂ on C and N", "at": "C115", "share_percent": 61, "mixed_with": "antisymmetric deformation of CH₃ on N (25%)", "modes": 1, "harmonic_per_cm": {"r²SCAN+rVV10": 1510, "rev-vdW-DF2": 1465, "PBEsol": 1441}, "harmonic_with_D_per_cm": 1104, "normal_intensity_km_per_mol": {"r²SCAN+rVV10": 0.2, "rev-vdW-DF2": 0.2, "PBEsol": 0.9}, "in_plane_intensity_km_per_mol": {"PBEsol": 4.4}}, {"assignment": "antisymmetric deformation of CH₃ on N", "at": "C105 C117 C129", "share_percent": 64, "mixed_with": "antisymmetric deformation of CH₃ on C (21%)", "modes": 5, "harmonic_per_cm": {"r²SCAN+rVV10": 1495, "rev-vdW-DF2": 1451, "PBEsol": 1431}, "range_per_cm": [1472, 1509], "harmonic_with_D_per_cm": 1069, "normal_intensity_km_per_mol": {"r²SCAN+rVV10": 7.3, "rev-vdW-DF2": 5.9, "PBEsol": 8.1}, "in_plane_intensity_km_per_mol": {"PBEsol": 48}}, {"assignment": "antisymmetric deformation of CH₃ on C", "at": "C102 C114 C126", "share_percent": 60, "mixed_with": "scissor of CH₂ on C and N (18%); antisymmetric deformation of CH₃ on N (16%)", "modes": 7, "harmonic_per_cm": {"r²SCAN+rVV10": 1479, "rev-vdW-DF2": 1436, "PBEsol": 1413}, "range_per_cm": [1469, 1495], "by_field_per_cm": {"normal": 1484, "in_plane": 1478}, "harmonic_with_D_per_cm": 1064, "normal_intensity_km_per_mol": {"r²SCAN+rVV10": 15, "rev-vdW-DF2": 14, "PBEsol": 14}, "in_plane_intensity_km_per_mol": {"PBEsol": 35}}, {"assignment": "scissor of CH₂ on C and N", "at": "C103", "share_percent": 61, "mixed_with": "antisymmetric deformation of CH₃ on C (23%)", "modes": 1, "harmonic_per_cm": {"r²SCAN+rVV10": 1462, "rev-vdW-DF2": 1420, "PBEsol": 1392}, "harmonic_with_D_per_cm": 1060, "normal_intensity_km_per_mol": {"r²SCAN+rVV10": 0.0, "rev-vdW-DF2": 0.0, "PBEsol": 0.2}, "in_plane_intensity_km_per_mol": {"PBEsol": 4.1}}, {"assignment": "umbrella of CH₃ on N", "at": "C105 C117 C129", "share_percent": 69, "mixed_with": "antisymmetric deformation of CH₃ on N (22%)", "modes": 4, "harmonic_per_cm": {"r²SCAN+rVV10": 1445, "rev-vdW-DF2": 1406, "PBEsol": 1382}, "range_per_cm": [1440, 1451], "harmonic_with_D_per_cm": 1073, "normal_intensity_km_per_mol": {"r²SCAN+rVV10": 9.3, "rev-vdW-DF2": 8.5, "PBEsol": 8.1}, "in_plane_intensity_km_per_mol": {"PBEsol": 15}}, {"assignment": "umbrella of CH₃ on C", "at": "C102 C114 C126", "share_percent": 60, "mixed_with": "wag of CH₂ on C and N (28%)", "modes": 4, "harmonic_per_cm": {"r²SCAN+rVV10": 1393, "rev-vdW-DF2": 1358, "PBEsol": 1338}, "range_per_cm": [1378, 1398], "by_field_per_cm": {"normal": 1388, "in_plane": 1395}, "normal_intensity_km_per_mol": {"r²SCAN+rVV10": 17, "rev-vdW-DF2": 12, "PBEsol": 23}, "in_plane_intensity_km_per_mol": {"PBEsol": 48}}, {"assignment": "wag of CH₂ on C and N", "at": "C103 C115", "share_percent": 62, "mixed_with": "umbrella of CH₃ on C (21%)", "modes": 2, "harmonic_per_cm": {"r²SCAN+rVV10": 1372, "rev-vdW-DF2": 1335, "PBEsol": 1314}, "normal_intensity_km_per_mol": {"r²SCAN+rVV10": 10, "rev-vdW-DF2": 14, "PBEsol": 5.6}, "in_plane_intensity_km_per_mol": {"PBEsol": 6.8}}, {"assignment": "twist of CH₂ on C and N", "at": "C103 C115 C127", "share_percent": 66, "mixed_with": "rock of CH₃ on C (16%)", "modes": 3, "harmonic_per_cm": {"r²SCAN+rVV10": 1314, "rev-vdW-DF2": 1275, "PBEsol": 1260}, "range_per_cm": [1292, 1334], "normal_intensity_km_per_mol": {"r²SCAN+rVV10": 0.7, "rev-vdW-DF2": 1.0, "PBEsol": 1.3}, "in_plane_intensity_km_per_mol": {"PBEsol": 14}}, {"assignment": "rock of CH₃ on N", "at": "C105 C117 C129", "share_percent": 36, "modes": 3, "harmonic_per_cm": {"r²SCAN+rVV10": 1241, "rev-vdW-DF2": 1204, "PBEsol": 1208}, "range_per_cm": [1224, 1251], "by_field_per_cm": {"normal": 1235, "in_plane": 1241}, "normal_intensity_km_per_mol": {"r²SCAN+rVV10": 19, "rev-vdW-DF2": 18, "PBEsol": 13}, "in_plane_intensity_km_per_mol": {"PBEsol": 190}}, {"assignment": "N–C stretch of CH₂ on C and N", "at": "C103", "share_percent": 25, "mixed_with": "N–C stretch of CH₃ on N (23%)", "modes": 1, "harmonic_per_cm": {"r²SCAN+rVV10": 1169, "rev-vdW-DF2": 1143}, "bond_Å": {"r²SCAN+rVV10": 1.458, "rev-vdW-DF2": 1.464, "PBEsol": 1.455}, "force_constant_eV_per_Å2": 18.5}, {"assignment": "rock of CH₂ on C and N", "at": "C115 C127", "share_percent": 27, "mixed_with": "rock of CH₃ on C (24%); rock of CH₃ on N (16%)", "modes": 2, "harmonic_per_cm": {"r²SCAN+rVV10": 1165, "rev-vdW-DF2": 1130, "PBEsol": 1114}, "range_per_cm": [1156, 1168]}, {"assignment": "N–C stretch of CH₃ on N", "at": "C117", "share_percent": 27, "mixed_with": "N–C stretch of CH₂ on C and N (20%)", "modes": 1, "harmonic_per_cm": {"r²SCAN+rVV10": 1132, "rev-vdW-DF2": 1104, "PBEsol": 1132}, "normal_intensity_km_per_mol": {"r²SCAN+rVV10": 0.0, "rev-vdW-DF2": 0.6, "PBEsol": 1.6}, "bond_Å": {"r²SCAN+rVV10": 1.463, "rev-vdW-DF2": 1.469, "PBEsol": 1.46}, "force_constant_eV_per_Å2": 18.7}, {"assignment": "N–C stretch of CH₂ on C and N", "at": "C127", "share_percent": 29, "mixed_with": "N–C stretch of CH₃ on N (26%); C–C stretch of CH₃ on C (21%)", "modes": 1, "harmonic_per_cm": {"r²SCAN+rVV10": 1129, "rev-vdW-DF2": 1101, "PBEsol": 1130}, "normal_intensity_km_per_mol": {"r²SCAN+rVV10": 0.8, "rev-vdW-DF2": 0.4, "PBEsol": 2.1}, "bond_Å": {"r²SCAN+rVV10": 1.457, "rev-vdW-DF2": 1.462, "PBEsol": 1.451}, "force_constant_eV_per_Å2": 18.6}, {"assignment": "rock of CH₃ on N", "at": "C105 C117 C129", "share_percent": 51, "mixed_with": "rock of CH₃ on C (14%)", "modes": 4, "harmonic_per_cm": {"r²SCAN+rVV10": 1117, "rev-vdW-DF2": 1085, "PBEsol": 1075}, "range_per_cm": [1098, 1133], "normal_intensity_km_per_mol": {"r²SCAN+rVV10": 1.4, "rev-vdW-DF2": 1.0, "PBEsol": 3.6}}, {"assignment": "rock of CH₃ on C", "at": "C102 C114 C126", "share_percent": 38, "mixed_with": "rock of CH₃ on N (17%); C–C stretch of CH₃ on C (16%)", "modes": 3, "harmonic_per_cm": {"r²SCAN+rVV10": 1078, "rev-vdW-DF2": 1048, "PBEsol": 1046}, "range_per_cm": [1071, 1083], "normal_intensity_km_per_mol": {"r²SCAN+rVV10": 2.0, "rev-vdW-DF2": 2.4, "PBEsol": 6.3}}, {"assignment": "bend of OH on Si", "at": "O92", "share_percent": 45, "mixed_with": "Si–O stretch of OH on Si (31%)", "modes": 1, "harmonic_per_cm": {"r²SCAN+rVV10": 1057, "rev-vdW-DF2": 1035, "PBEsol": 1056}, "normal_intensity_km_per_mol": {"r²SCAN+rVV10": 0.1, "rev-vdW-DF2": 1.1, "PBEsol": 1.6}}, {"assignment": "C–C stretch of CH₃ on C", "at": "C114", "share_percent": 42, "mixed_with": "N–C stretch of CH₃ on N (34%)", "modes": 1, "harmonic_per_cm": {"r²SCAN+rVV10": 1037, "rev-vdW-DF2": 1013, "PBEsol": 1026}, "bond_Å": {"r²SCAN+rVV10": 1.516, "rev-vdW-DF2": 1.521, "PBEsol": 1.515}, "force_constant_eV_per_Å2": 19.4}, {"assignment": "N–C stretch of CH₃ on N", "at": "C105 C129", "share_percent": 36, "mixed_with": "C–C stretch of CH₃ on C (28%)", "modes": 2, "harmonic_per_cm": {"r²SCAN+rVV10": 1009, "rev-vdW-DF2": 985, "PBEsol": 998}, "range_per_cm": [1005, 1027], "by_field_per_cm": {"normal": 1025, "in_plane": 1006}, "bond_Å": {"r²SCAN+rVV10": 1.459, "rev-vdW-DF2": 1.464, "PBEsol": 1.454}, "force_constant_eV_per_Å2": 19.0}, {"assignment": "Si–O stretch of OH on Si", "at": "O92", "share_percent": 47, "mixed_with": "bend of OH on Si (20%); motion of the slab's own bonds (16%)", "modes": 1, "harmonic_per_cm": {"r²SCAN+rVV10": 965, "rev-vdW-DF2": 935, "PBEsol": 945}, "bond_Å": {"r²SCAN+rVV10": 1.602, "rev-vdW-DF2": 1.614, "PBEsol": 1.607}, "force_constant_eV_per_Å2": 29.9}, {"assignment": "Si–O stretch of OH on Si", "at": "O90", "share_percent": 79, "coupling_percent": 5, "modes": 1, "harmonic_per_cm": {"r²SCAN+rVV10": 915, "rev-vdW-DF2": 884, "PBEsol": 893}, "harmonic_with_D_per_cm": 918, "bond_Å": {"r²SCAN+rVV10": 1.63, "rev-vdW-DF2": 1.643, "PBEsol": 1.642}, "force_constant_eV_per_Å2": 26.0}, {"assignment": "rock of CH₃ on C", "at": "C126", "share_percent": 20, "mixed_with": "N–C stretch of CH₂ on C and N (18%); C–C stretch of CH₃ on C (16%)", "modes": 1, "harmonic_per_cm": {"r²SCAN+rVV10": 899, "rev-vdW-DF2": 876, "PBEsol": 879}, "harmonic_with_D_per_cm": 733, "normal_intensity_km_per_mol": {"r²SCAN+rVV10": 0.5, "rev-vdW-DF2": 1.8, "PBEsol": 4.0}}, {"assignment": "C–C stretch of CH₃ on C", "at": "C102", "share_percent": 26, "mixed_with": "N–C stretch of CH₂ on C and N (23%); rock of CH₃ on C (15%)", "modes": 1, "harmonic_per_cm": {"r²SCAN+rVV10": 892, "rev-vdW-DF2": 870, "PBEsol": 874}, "harmonic_with_D_per_cm": 740, "bond_Å": {"r²SCAN+rVV10": 1.524, "rev-vdW-DF2": 1.53, "PBEsol": 1.522}, "force_constant_eV_per_Å2": 17.7}, {"assignment": "N–C stretch of CH₂ on C and N", "at": "C103 C115", "share_percent": 24, "mixed_with": "rock of CH₃ on C (17%); C–C stretch of CH₃ on C (17%)", "modes": 1, "harmonic_per_cm": {"r²SCAN+rVV10": 885, "rev-vdW-DF2": 862}, "harmonic_with_D_per_cm": 721, "normal_intensity_km_per_mol": {"r²SCAN+rVV10": 0.4, "rev-vdW-DF2": 0.0}, "bond_Å": {"r²SCAN+rVV10": 1.463, "rev-vdW-DF2": 1.468, "PBEsol": 1.46}, "force_constant_eV_per_Å2": 18.2}, {"assignment": "torsion of OH on Si", "at": "O92", "share_percent": 74, "modes": 1, "harmonic_per_cm": {"r²SCAN+rVV10": 847, "rev-vdW-DF2": 826}, "harmonic_with_D_per_cm": 610, "normal_intensity_km_per_mol": {"r²SCAN+rVV10": 1.2, "rev-vdW-DF2": 0.4}}, {"assignment": "rock of CH₂ on C and N", "at": "C103 C115 C127", "share_percent": 45, "mixed_with": "rock of CH₃ on C (44%)", "modes": 3, "harmonic_per_cm": {"r²SCAN+rVV10": 794, "rev-vdW-DF2": 773, "PBEsol": 761}, "range_per_cm": [790, 820], "harmonic_with_D_per_cm": 587, "normal_intensity_km_per_mol": {"r²SCAN+rVV10": 1.8, "rev-vdW-DF2": 1.6, "PBEsol": 1.4}}, {"assignment": "Hf–N stretch of N on two C and Hf", "at": "N104", "share_percent": 32, "mixed_with": "rock of CH₃ on C (17%)", "modes": 1, "harmonic_per_cm": {"r²SCAN+rVV10": 584, "rev-vdW-DF2": 569, "PBEsol": 570}, "harmonic_with_D_per_cm": 507, "bond_Å": {"r²SCAN+rVV10": 2.008, "rev-vdW-DF2": 2.016, "PBEsol": 2.005}, "force_constant_eV_per_Å2": 20.1}, {"assignment": "Hf–N stretch of N on two C and Hf", "at": "N116 N128", "share_percent": 33, "mixed_with": "skeletal bend at N on two C and Hf (20%); N–C stretch of CH₂ on C and N (16%)", "modes": 2, "harmonic_per_cm": {"r²SCAN+rVV10": 515, "rev-vdW-DF2": 501, "PBEsol": 500}, "range_per_cm": [513, 524], "harmonic_with_D_per_cm": 464, "bond_Å": {"r²SCAN+rVV10": 2.044, "rev-vdW-DF2": 2.054, "PBEsol": 2.044}, "force_constant_eV_per_Å2": 17.2}, {"assignment": "rock of CH₃ on C", "at": "C126", "share_percent": 29, "mixed_with": "skeletal bend at N on two C and Hf (24%); skeletal bend at Hf on three N and O (23%)", "modes": 1, "harmonic_per_cm": {"r²SCAN+rVV10": 445, "rev-vdW-DF2": 432, "PBEsol": 435}, "harmonic_with_D_per_cm": 394, "normal_intensity_km_per_mol": {"r²SCAN+rVV10": 1.6, "rev-vdW-DF2": 1.7, "PBEsol": 1.1}}, {"assignment": "skeletal bend at N on two C and Hf", "at": "N116", "share_percent": 27, "mixed_with": "torsion of CH₃ on N (24%); torsion of CH₃ on C (20%)", "coupling_percent": 6, "modes": 1, "harmonic_per_cm": {"r²SCAN+rVV10": 333, "rev-vdW-DF2": 320, "PBEsol": 315}}], "strongest_left_out_for_their_coupling": ["torsion of OH on Si", "torsion of CH₃ on N", "skeletal bend at Hf on three N and O", "skeletal bend at N on two C and Hf", "Hf–O stretch of O on Hf and Si", "torsion of CH₃ on C"], "agreement": "rev-vdW-DF2's wavenumbers lie a mean 2.8% below r²SCAN+rVV10's, and it agrees on the order of 177 of 177 pairs of bands 20 to 200 cm⁻¹ apart. PBEsol's wavenumbers lie a mean 3.0% below r²SCAN+rVV10's, and it agrees on the order of 140 of 150 pairs of bands 20 to 200 cm⁻¹ apart."}, "after_the_step": {"moving_atoms": "HfSi₃C₆H₁₇N₂O₃", "modes_given": "59 of 96", "bands": [{"assignment": "O–H stretch of weakly hydrogen-bonded OH on Si", "at": "O90", "modes": 1, "harmonic_per_cm": {"r²SCAN+rVV10": 3761, "rev-vdW-DF2": 3625, "PBEsol": 3629}, "with_anharmonicity_per_cm": 3571, "harmonic_with_D_per_cm": 2738, "normal_intensity_km_per_mol": {"r²SCAN+rVV10": 0.6, "rev-vdW-DF2": 0.9, "PBEsol": 0.0}, "bond_Å": {"r²SCAN+rVV10": 0.965, "rev-vdW-DF2": 0.976, "PBEsol": 0.977}, "force_constant_eV_per_Å2": 48.3, "hydrogen_bond": "2.51 Å from H to O"}, {"assignment": "antisymmetric C–H stretch of CH₃ on C", "at": "C102 C126", "modes": 4, "harmonic_per_cm": {"r²SCAN+rVV10": 3099, "rev-vdW-DF2": 3013, "PBEsol": 3033}, "range_per_cm": [3094, 3114], "by_field_per_cm": {"normal": 3095, "in_plane": 3102}, "with_anharmonicity_per_cm": 2971, "harmonic_with_D_per_cm": 2295, "normal_intensity_km_per_mol": {"r²SCAN+rVV10": 33, "rev-vdW-DF2": 30, "PBEsol": 18}, "in_plane_intensity_km_per_mol": {"PBEsol": 64}, "bond_Å": {"r²SCAN+rVV10": 1.093, "rev-vdW-DF2": 1.102, "PBEsol": 1.103}, "force_constant_eV_per_Å2": 29.9}, {"assignment": "C–H stretch of CH₂ on C and N", "at": "C103", "modes": 1, "harmonic_per_cm": {"r²SCAN+rVV10": 3045, "rev-vdW-DF2": 2965, "PBEsol": 2975}, "with_anharmonicity_per_cm": 2913, "harmonic_with_D_per_cm": 2252, "normal_intensity_km_per_mol": {"r²SCAN+rVV10": 0.3, "rev-vdW-DF2": 0.1, "PBEsol": 0.5}, "in_plane_intensity_km_per_mol": {"PBEsol": 18}, "bond_Å": {"r²SCAN+rVV10": 1.095, "rev-vdW-DF2": 1.103, "PBEsol": 1.105}, "force_constant_eV_per_Å2": 29.1}, {"assignment": "antisymmetric C–H stretch of CH₂ on C and N", "at": "C127", "share_percent": 49, "mixed_with": "symmetric C–H stretch of CH₃ on C (48%)", "modes": 2, "harmonic_per_cm": {"r²SCAN+rVV10": 3022, "rev-vdW-DF2": 2941, "PBEsol": 2958}, "with_anharmonicity_per_cm": 2893, "harmonic_with_D_per_cm": 2206, "normal_intensity_km_per_mol": {"r²SCAN+rVV10": 5.8, "rev-vdW-DF2": 2.2, "PBEsol": 5.8}, "in_plane_intensity_km_per_mol": {"PBEsol": 16}, "bond_Å": {"r²SCAN+rVV10": 1.098, "rev-vdW-DF2": 1.107, "PBEsol": 1.107}, "force_constant_eV_per_Å2": 28.4}, {"assignment": "symmetric C–H stretch of CH₃ on C", "at": "C102", "share_percent": 79, "mixed_with": "antisymmetric C–H stretch of CH₃ on N (21%)", "modes": 1, "harmonic_per_cm": {"r²SCAN+rVV10": 3019, "rev-vdW-DF2": 2939, "PBEsol": 2953}, "with_anharmonicity_per_cm": 2889, "harmonic_with_D_per_cm": 2168, "normal_intensity_km_per_mol": {"r²SCAN+rVV10": 2.2, "rev-vdW-DF2": 2.8, "PBEsol": 7.9}, "in_plane_intensity_km_per_mol": {"PBEsol": 21}, "bond_Å": {"r²SCAN+rVV10": 1.093, "rev-vdW-DF2": 1.102, "PBEsol": 1.103}, "force_constant_eV_per_Å2": 29.8}, {"assignment": "antisymmetric C–H stretch of CH₃ on N", "at": "C105 C129", "modes": 4, "harmonic_per_cm": {"r²SCAN+rVV10": 3011, "rev-vdW-DF2": 2934, "PBEsol": 2944}, "range_per_cm": [2993, 3048], "by_field_per_cm": {"normal": 3005, "in_plane": 3016}, "with_anharmonicity_per_cm": 2877, "harmonic_with_D_per_cm": 2228, "normal_intensity_km_per_mol": {"r²SCAN+rVV10": 64, "rev-vdW-DF2": 58, "PBEsol": 37}, "in_plane_intensity_km_per_mol": {"PBEsol": 72}, "bond_Å": {"r²SCAN+rVV10": 1.098, "rev-vdW-DF2": 1.107, "PBEsol": 1.109}, "force_constant_eV_per_Å2": 28.3}, {"assignment": "symmetric C–H stretch of CH₂ on C and N", "at": "C127", "modes": 1, "harmonic_per_cm": {"r²SCAN+rVV10": 2966, "rev-vdW-DF2": 2884, "PBEsol": 2897}, "with_anharmonicity_per_cm": 2834, "harmonic_with_D_per_cm": 2159, "normal_intensity_km_per_mol": {"r²SCAN+rVV10": 18, "rev-vdW-DF2": 15, "PBEsol": 11}, "in_plane_intensity_km_per_mol": {"PBEsol": 25}, "bond_Å": {"r²SCAN+rVV10": 1.1, "rev-vdW-DF2": 1.109, "PBEsol": 1.111}, "force_constant_eV_per_Å2": 27.8}, {"assignment": "symmetric C–H stretch of CH₃ on N", "at": "C105 C129", "modes": 2, "harmonic_per_cm": {"r²SCAN+rVV10": 2961, "rev-vdW-DF2": 2884, "PBEsol": 2890}, "range_per_cm": [2934, 2968], "with_anharmonicity_per_cm": 2827, "harmonic_with_D_per_cm": 2124, "normal_intensity_km_per_mol": {"r²SCAN+rVV10": 1.9, "rev-vdW-DF2": 2.6, "PBEsol": 6.5}, "in_plane_intensity_km_per_mol": {"PBEsol": 82}, "bond_Å": {"r²SCAN+rVV10": 1.1, "rev-vdW-DF2": 1.108, "PBEsol": 1.11}, "force_constant_eV_per_Å2": 28.0}, {"assignment": "C–H stretch of CH₂ on C and N", "at": "C103", "modes": 1, "harmonic_per_cm": {"r²SCAN+rVV10": 2954, "rev-vdW-DF2": 2870, "PBEsol": 2872}, "with_anharmonicity_per_cm": 2822, "harmonic_with_D_per_cm": 2155, "normal_intensity_km_per_mol": {"r²SCAN+rVV10": 42, "rev-vdW-DF2": 43, "PBEsol": 31}, "in_plane_intensity_km_per_mol": {"PBEsol": 30}, "bond_Å": {"r²SCAN+rVV10": 1.101, "rev-vdW-DF2": 1.11, "PBEsol": 1.113}, "force_constant_eV_per_Å2": 27.3}, {"assignment": "antisymmetric deformation of CH₃ on N", "at": "C105 C129", "modes": 2, "harmonic_per_cm": {"r²SCAN+rVV10": 1502, "rev-vdW-DF2": 1456, "PBEsol": 1439}, "range_per_cm": [1499, 1505], "harmonic_with_D_per_cm": 1077, "normal_intensity_km_per_mol": {"r²SCAN+rVV10": 6.4, "rev-vdW-DF2": 5.8, "PBEsol": 11}, "in_plane_intensity_km_per_mol": {"PBEsol": 37}}, {"assignment": "antisymmetric deformation of CH₃ on C", "at": "C102 C126", "share_percent": 69, "mixed_with": "scissor of CH₂ on C and N (19%)", "modes": 4, "harmonic_per_cm": {"r²SCAN+rVV10": 1485, "rev-vdW-DF2": 1441, "PBEsol": 1418}, "range_per_cm": [1481, 1496], "harmonic_with_D_per_cm": 1076, "normal_intensity_km_per_mol": {"r²SCAN+rVV10": 4.7, "rev-vdW-DF2": 4.8, "PBEsol": 5.8}, "in_plane_intensity_km_per_mol": {"PBEsol": 29}}, {"assignment": "scissor of CH₂ on C and N", "at": "C103 C127", "share_percent": 55, "mixed_with": "antisymmetric deformation of CH₃ on C (38%)", "modes": 2, "harmonic_per_cm": {"r²SCAN+rVV10": 1469, "rev-vdW-DF2": 1425, "PBEsol": 1403}, "range_per_cm": [1468, 1473], "harmonic_with_D_per_cm": 1060, "normal_intensity_km_per_mol": {"r²SCAN+rVV10": 2.6, "rev-vdW-DF2": 2.2, "PBEsol": 2.7}, "in_plane_intensity_km_per_mol": {"PBEsol": 1.4}}, {"assignment": "antisymmetric deformation of CH₃ on N", "at": "C105 C129", "modes": 2, "harmonic_per_cm": {"r²SCAN+rVV10": 1454, "rev-vdW-DF2": 1414, "PBEsol": 1388}, "range_per_cm": [1446, 1458], "by_field_per_cm": {"normal": 1458, "in_plane": 1453}, "harmonic_with_D_per_cm": 1045, "normal_intensity_km_per_mol": {"r²SCAN+rVV10": 6.8, "rev-vdW-DF2": 7.9, "PBEsol": 7.3}, "in_plane_intensity_km_per_mol": {"PBEsol": 23}}, {"assignment": "umbrella of CH₃ on N", "at": "C105 C129", "modes": 2, "harmonic_per_cm": {"r²SCAN+rVV10": 1443, "rev-vdW-DF2": 1403, "PBEsol": 1383}, "range_per_cm": [1438, 1448], "by_field_per_cm": {"normal": 1448, "in_plane": 1438}, "normal_intensity_km_per_mol": {"r²SCAN+rVV10": 7.2, "rev-vdW-DF2": 4.7, "PBEsol": 7.5}, "in_plane_intensity_km_per_mol": {"PBEsol": 7.5}}, {"assignment": "umbrella of CH₃ on C", "at": "C102 C126", "modes": 2, "harmonic_per_cm": {"r²SCAN+rVV10": 1389, "rev-vdW-DF2": 1354, "PBEsol": 1330}, "normal_intensity_km_per_mol": {"r²SCAN+rVV10": 4.5, "rev-vdW-DF2": 3.7, "PBEsol": 11}, "in_plane_intensity_km_per_mol": {"PBEsol": 18}}, {"assignment": "wag of CH₂ on C and N", "at": "C103 C127", "share_percent": 72, "modes": 2, "harmonic_per_cm": {"r²SCAN+rVV10": 1367, "rev-vdW-DF2": 1328, "PBEsol": 1311}, "normal_intensity_km_per_mol": {"r²SCAN+rVV10": 7.2, "rev-vdW-DF2": 7.7, "PBEsol": 10}, "in_plane_intensity_km_per_mol": {"PBEsol": 21}}, {"assignment": "twist of CH₂ on C and N", "at": "C103 C127", "share_percent": 54, "modes": 2, "harmonic_per_cm": {"r²SCAN+rVV10": 1335, "rev-vdW-DF2": 1292, "PBEsol": 1280}, "range_per_cm": [1331, 1338], "by_field_per_cm": {"normal": 1338, "in_plane": 1333}, "normal_intensity_km_per_mol": {"r²SCAN+rVV10": 5.7, "rev-vdW-DF2": 5.6, "PBEsol": 3.4}, "in_plane_intensity_km_per_mol": {"PBEsol": 10}}, {"assignment": "rock of CH₃ on N", "at": "C105 C129", "share_percent": 30, "mixed_with": "rock of CH₃ on C (20%)", "modes": 2, "harmonic_per_cm": {"r²SCAN+rVV10": 1245, "rev-vdW-DF2": 1206, "PBEsol": 1202}, "range_per_cm": [1239, 1249], "by_field_per_cm": {"normal": 1248, "in_plane": 1242}, "normal_intensity_km_per_mol": {"r²SCAN+rVV10": 29, "rev-vdW-DF2": 26, "PBEsol": 39}, "in_plane_intensity_km_per_mol": {"PBEsol": 39}}, {"assignment": "N–C stretch of CH₂ on C and N", "at": "C103 C127", "share_percent": 33, "mixed_with": "N–C stretch of CH₃ on N (25%)", "modes": 2, "harmonic_per_cm": {"r²SCAN+rVV10": 1170, "rev-vdW-DF2": 1140, "PBEsol": 1160}, "range_per_cm": [1163, 1181], "by_field_per_cm": {"normal": 1180, "in_plane": 1169}, "bond_Å": {"r²SCAN+rVV10": 1.457, "rev-vdW-DF2": 1.464, "PBEsol": 1.454}, "force_constant_eV_per_Å2": 18.7}, {"assignment": "rock of CH₃ on N", "at": "C105 C129", "share_percent": 49, "mixed_with": "rock of CH₃ on C (21%)", "modes": 4, "harmonic_per_cm": {"r²SCAN+rVV10": 1112, "rev-vdW-DF2": 1079, "PBEsol": 1069}, "range_per_cm": [1096, 1122], "by_field_per_cm": {"normal": 1117, "in_plane": 1111}}, {"assignment": "C–C stretch of CH₃ on C", "at": "C102 C126", "share_percent": 32, "mixed_with": "rock of CH₃ on C (25%)", "modes": 2, "harmonic_per_cm": {"r²SCAN+rVV10": 1074, "rev-vdW-DF2": 1044, "PBEsol": 1048}, "bond_Å": {"r²SCAN+rVV10": 1.524, "rev-vdW-DF2": 1.53, "PBEsol": 1.522}, "force_constant_eV_per_Å2": 17.7}, {"assignment": "Si–O stretch of O on Hf and Si", "at": "O92 O100", "share_percent": 58, "modes": 1, "harmonic_per_cm": {"r²SCAN+rVV10": 1031, "rev-vdW-DF2": 998, "PBEsol": 1009}, "harmonic_with_D_per_cm": 1020, "bond_Å": {"r²SCAN+rVV10": 1.607, "rev-vdW-DF2": 1.62, "PBEsol": 1.619}, "force_constant_eV_per_Å2": 27.1}, {"assignment": "N–C stretch of CH₃ on N", "at": "C105 C129", "share_percent": 33, "mixed_with": "C–C stretch of CH₃ on C (23%)", "modes": 2, "harmonic_per_cm": {"r²SCAN+rVV10": 992, "rev-vdW-DF2": 967, "PBEsol": 979}, "range_per_cm": [982, 995], "by_field_per_cm": {"normal": 985, "in_plane": 994}, "bond_Å": {"r²SCAN+rVV10": 1.456, "rev-vdW-DF2": 1.461, "PBEsol": 1.453}, "force_constant_eV_per_Å2": 19.5}, {"assignment": "Si–O stretch of O on Hf and Si", "at": "O92 O100", "share_percent": 37, "mixed_with": "bend of OH on Si (23%); motion of the slab's own bonds (17%)", "modes": 2, "harmonic_per_cm": {"r²SCAN+rVV10": 964, "rev-vdW-DF2": 939, "PBEsol": 937}, "range_per_cm": [960, 974], "bond_Å": {"r²SCAN+rVV10": 1.61, "rev-vdW-DF2": 1.623, "PBEsol": 1.622}, "force_constant_eV_per_Å2": 26.3}, {"assignment": "Si–O stretch of OH on Si", "at": "O90", "share_percent": 73, "mixed_with": "motion of the slab's own bonds (16%)", "coupling_percent": 5, "modes": 1, "harmonic_per_cm": {"r²SCAN+rVV10": 914, "rev-vdW-DF2": 885, "PBEsol": 896}, "harmonic_with_D_per_cm": 919, "bond_Å": {"r²SCAN+rVV10": 1.629, "rev-vdW-DF2": 1.643, "PBEsol": 1.641}, "force_constant_eV_per_Å2": 26.2}, {"assignment": "C–C stretch of CH₃ on C", "at": "C102 C126", "share_percent": 31, "mixed_with": "N–C stretch of CH₂ on C and N (20%)", "modes": 2, "harmonic_per_cm": {"r²SCAN+rVV10": 901, "rev-vdW-DF2": 876, "PBEsol": 886}, "range_per_cm": [899, 905], "by_field_per_cm": {"normal": 904, "in_plane": 899}, "harmonic_with_D_per_cm": 744, "bond_Å": {"r²SCAN+rVV10": 1.525, "rev-vdW-DF2": 1.53, "PBEsol": 1.522}, "force_constant_eV_per_Å2": 17.6}, {"assignment": "rock of CH₂ on C and N", "at": "C103 C127", "share_percent": 46, "mixed_with": "rock of CH₃ on C (44%)", "modes": 2, "harmonic_per_cm": {"r²SCAN+rVV10": 802, "rev-vdW-DF2": 778, "PBEsol": 766}, "range_per_cm": [798, 804], "harmonic_with_D_per_cm": 592}, {"assignment": "Hf–N stretch of N on two C and Hf", "at": "N104 N128", "share_percent": 33, "mixed_with": "rock of CH₃ on C (18%)", "modes": 2, "harmonic_per_cm": {"r²SCAN+rVV10": 584, "rev-vdW-DF2": 567, "PBEsol": 573}, "range_per_cm": [577, 587], "by_field_per_cm": {"normal": 577, "in_plane": 585}, "harmonic_with_D_per_cm": 508, "bond_Å": {"r²SCAN+rVV10": 1.989, "rev-vdW-DF2": 2.0, "PBEsol": 1.99}, "force_constant_eV_per_Å2": 21.7}, {"assignment": "skeletal bend at N on two C and Hf", "at": "N104 N128", "share_percent": 39, "mixed_with": "skeletal bend at Hf on two N and two O (29%)", "modes": 2, "harmonic_per_cm": {"r²SCAN+rVV10": 431, "rev-vdW-DF2": 421, "PBEsol": 402}, "range_per_cm": [428, 435], "by_field_per_cm": {"normal": 435, "in_plane": 430}, "harmonic_with_D_per_cm": 389}], "strongest_left_out_for_their_coupling": ["torsion of OH on Si", "skeletal bend at Hf on two N and two O", "torsion of CH₃ on C", "Hf–O stretch of O on Hf and Si"], "agreement": "rev-vdW-DF2's wavenumbers lie a mean 2.8% below r²SCAN+rVV10's, and it agrees on the order of 83 of 83 pairs of bands 20 to 200 cm⁻¹ apart. PBEsol's wavenumbers lie a mean 3.1% below r²SCAN+rVV10's, and it agrees on the order of 83 of 83 pairs of bands 20 to 200 cm⁻¹ apart."}, "difference_spectrum": {"about": "r²SCAN+rVV10's harmonic spectrum of the moving groups alone, after the step less before, for a field along the normal, with Gaussian lines 20 cm⁻¹ wide at half height. These are its largest peaks above 950 cm⁻¹ that come from the bands given, each as the km/mol of one line of the same height. A band that only shifts makes a loss beside a gain, though one of the two can be too low or too weak to be listed. Gases aren't included. Nor are any groups that were held, whose intensities can change by as much or more, as an adsorbate screens or turns them.", "peaks": [{"per_cm": 3093, "mostly": "O–H stretch of hydrogen-bonded OH on Si"}, {"per_cm": 3033, "mostly": "antisymmetric C–H stretch of CH₃ on N"}, {"per_cm": 3014, "loss": 8.8, "mostly": "symmetric C–H stretch of CH₃ on C"}, {"per_cm": 2992, "gain": 37, "mostly": "antisymmetric C–H stretch of CH₃ on N"}, {"per_cm": 2938, "loss": 85, "mostly": "symmetric C–H stretch of CH₂ on C and N"}, {"per_cm": 1457, "mostly": "antisymmetric deformation of CH₃ on N"}, {"per_cm": 1383, "loss": 14, "mostly": "umbrella of CH₃ on C"}, {"per_cm": 1250, "gain": 22, "mostly": "rock of CH₃ on N"}, {"per_cm": 1228, "mostly": "rock of CH₃ on N"}, {"per_cm": 1167, "mostly": "rock of CH₂ on C and N"}, {"per_cm": 1032, "mostly": "Si–O stretch of O on Hf and Si"}, {"per_cm": 985, "mostly": "Si–O stretch of O on Hf and Si"}], "held_groups": "By PBEsol's forces in fields of ±0.1 V/Å, and with each bond as a local mode, the held bonds' stretches' summed normal intensity goes from 57 to 28 km/mol for 3 O–H."}, "run_times": ["r²SCAN+rVV10 relaxation in VASP, after a rough warm-up in PBEsol, 2 runs (124 to 137 atoms): 1,673 to 2,787 s each on 32 vCPUs (AMD EPYC).", "r²SCAN+rVV10 force constants and dipole derivatives by finite differences in VASP, after a rough warm-up in PBEsol, 26 runs (124 to 137 atoms): 1,101 to 7,785 s each on 32 vCPUs (AMD EPYC, Intel Xeon).", "rev-vdW-DF2 relaxation in VASP, after a rough warm-up in PBEsol, 2 runs (124 to 137 atoms): 1,813 to 3,028 s each on 16 vCPUs (AMD EPYC, Intel Xeon).", "rev-vdW-DF2 force constants and dipole derivatives by finite differences in VASP, after a rough warm-up in PBEsol, 17 runs (124 to 137 atoms): 900 to 8,418 s each on 16 vCPUs (AMD EPYC, Intel Xeon).", "PBEsol relaxation in VASP, after a rough warm-up in PBEsol, 2 runs (124 to 137 atoms): 1,842 to 2,483 s each on 16 vCPUs (AMD EPYC).", "PBEsol force constants and dipole derivatives by finite differences in VASP, after a rough warm-up in PBEsol, 17 runs (124 to 137 atoms): 663 to 4,644 s each on 16 vCPUs (AMD EPYC, Intel Xeon).", "PBEsol Born charges by perturbation theory in VASP, after a rough warm-up in PBEsol, 2 runs (124 to 137 atoms): 7,825 to 8,313 s each on 16 vCPUs (AMD EPYC, Intel Xeon).", "PBEsol forces in two fields along the normal in VASP, after a rough warm-up in PBEsol, 2 runs (124 to 137 atoms): 270 to 371 s each on 16 vCPUs (AMD EPYC)."]}